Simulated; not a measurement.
{"subject": "Diffusion of Al in place of Hf, with one Hf vacancy, at charge -5, along the (011) twin boundary of HfO2 (monoclinic)", "series": ["Vacancies, alone or with a guest, diffusing along the (011) twin boundary of HfO2 (monoclinic), in which the moving element or its charge changes", "Diffusion of Al in place of Hf, with one Hf vacancy, at charge -5, along grain boundaries of HfO2 (monoclinic), in which the boundary changes"], "method": "Plane-wave PAW r²SCAN, at a cutoff of 540 eV, with no spin–orbit coupling, zero-point energy, tunnelling or entropy. The periodic cell has 324 sites and one defect, 9.5 Å from its images. Its size is fixed, as are the atoms at its second boundary, 17.1 Å away on one side and 15.7 Å on the other side. The perfect crystal's cell has 240 sites, and meshes that are about as dense. A learned potential proposed the defect's forms and the hops between them, some of several atoms at once, within about 4.5 Å of the boundary. An optimiser of ours then relaxed on r²SCAN's forces the forms that might be lowest, and the forms and saddles of the lowest routes, aiming at 0.03 eV/Å, on 2 k-points and with a Gaussian smearing of 0.01 eV. Those runs had no spin. For some lesser hop it found only a path that stays under the route's top, and no saddle. Hops in which atoms pass from site to site in a ring round the cell were left out. Each relaxed hop was traced from end to end, in steps that move no atom by more than about 0.7 Å, so a short one may have no points but its ends and its top. No frequencies were calculated. Each energy is a single point on 2 k-points, with a search for lower electronic states, extrapolated from a smearing of 0.01 eV. In the hybrids that search is the program's lighter one. The other methods are such single points on r²SCAN's deciding structures, on 2 k-points, scaled to their own volume of HfO2: HSE06 (510 eV, lengths × 1), DD-PBE0 (510 eV, lengths × 1.001) and PBEsol (510 eV, lengths × 0.9974). Lengths, charges and moments are r²SCAN's. DD-PBE0 is a dielectric-dependent hybrid, whose share of exact exchange, 0.22, is one over r²SCAN's electronic permittivity of the host. The cell's charge is fixed, on a uniform background, with no correction for its images. Levels are means over the k-points, counted from the perfect crystal's valence edge. One with little share near the defect is the host's. The cell's charge bends the bands, and so shifts them by tenths of an eV or more. A route is a chain of hops that carries Al on without end, at least partly along the named direction, and its migration barrier is its highest point over that defect's lowest form. A guest and its vacancy or extra atom travel together, within about half the cell's width, so routes on which they part are left out. The perfect crystal's search was also given the hops of a route that a separate search of ours had found. Of the host's atoms only Hf was sent from site to site, so forms and routes with antisites weren't sought, though any that turned up count. They could raise or lower the barrier. Each migration barrier counts from the lowest state in its own cell, so where the boundary binds the mover it can have a higher one than the crystal and still carry more.", "known_errors": "In random cases with a gap, a second search, twice as hard and on another potential, changed the easiest direction's value by 0.14 eV on average (10% of the mean value), and by over 0.1 eV in 2 of 12, and the other direction's by 0.05 eV on average (3% of the mean value), and by over 0.1 eV in 1 of 10. In tests, mostly of metals' grain boundaries, a new search in a cell of about twice the area changed the easiest direction's value by 0.15 eV on average (8% of the mean value), and by over 0.1 eV in 7 of 12, and the other direction's by 0.13 eV on average (6% of the mean value), and by over 0.1 eV in 3 of 11. One ordered boundary or interface at 0 K isn't a real one, which is more disordered and has many routes.", "lab_check": "This sort missed its lab check, of migration barriers in oxides. The mean error of r²SCAN was 2.69 eV for 6 measured activation energies, none in HfO₂ (75% of their size, with all of ours too low). Differences between movers in one oxide were off by 2.33 eV, or 166% of their measured size. A measured one can include the cost of forming the defect, which a migration barrier doesn't.", "clean_boundary": {"method": "r²SCAN", "crystal": "monoclinic", "disorientation_deg": 89.54, "energy_J_m2": 0.725, "excess_volume_A": -0.14, "roomiest_hole_radius_A": 2.13, "roomiest_hole_radius_in_the_bulk_A": 2.03, "repeat_in_coincidence_cells": 1, "found_by": "A search of 1,266 trials on interatomic potentials, ranked by the learned PET-MAD, varied the grains' slide, the boundary's number of atoms and its repeat, at the crystal's composition. r²SCAN relaxed the lowest candidates, and this is the lowest of those that ended soundly, or the simplest that ties with it. Another form lies within 3% of its energy.", "electron's_potential_in_the_upper_grain_over_the_lower_eV": -0.46, "parted_faces": "That work of separation is to the faces that its cut leaves. "}, "gap_of_the_perfect_crystal_eV": {"r²SCAN": 4.59, "HSE06": 5.68, "DD-PBE0": 6.15, "PBEsol": 4.0}, "doubts": ["Some of these results are doubtful; see the notes after them."], "in_the_perfect_crystal": [{"defect": "Al in place of Hf, with one Hf vacancy", "searched": {"PET-MAD": {"starts": 73, "forms": 76, "paths": 126}, "r²SCAN": {"forms": 33, "paths": 18, "further_tops_looked_at": 3}}, "forms": [{"form": "A", "Al": {"neighbours_A": {"O": [1.81, 1.86, 1.86, 1.88, 1.94]}, "next_atom_beyond_those_A": 2.97, "Voronoi_volume_A3": 8.4, "from_the_nearest_Hf_site_A": 1.86, "Bader_charge_e": 2.59}, "emptiest_Hf_site_before_it_was_emptied": {"neighbours_A": {"O": [2.04, 2.05, 2.14, 2.14, 2.16, 2.24, 2.25]}, "next_atom_beyond_those_A": 3.31, "Voronoi_volume_A3": 9.2}, "nearest_atom_to_that_site_now_A": 2.14, "Al_to_that_A": 2.73, "levels": {"r²SCAN": {"highest_filled": {"eV": 0.14, "share_near_the_defect": 0.41}, "lowest_empty": {"eV": 4.65, "share_near_the_defect": 0.02}}, "HSE06": {"highest_filled": {"eV": 0.14, "share_near_the_defect": 0.39}, "lowest_empty": {"eV": 5.75, "share_near_the_defect": 0.02}}}, "over_the_lowest_form_eV": {"r²SCAN": 0.0}}, {"form": "B", "Al": {"neighbours_A": {"O": [1.68, 1.69, 1.8, 1.89]}, "next_atom_beyond_those_A": 2.89, "Voronoi_volume_A3": 9.5, "from_the_nearest_Hf_site_A": 1.84, "Bader_charge_e": 2.58}, "emptiest_Hf_site_before_it_was_emptied": {"neighbours_A": {"O": [2.04, 2.05, 2.14, 2.14, 2.16, 2.24, 2.25]}, "next_atom_beyond_those_A": 3.31, "Voronoi_volume_A3": 9.2}, "nearest_atom_to_that_site_now_A": 1.88, "Al_to_that_A": 1.88, "levels": {"r²SCAN": {"highest_filled": {"eV": 0.29, "share_near_the_defect": 0.62}, "lowest_empty": {"eV": 4.64, "share_near_the_defect": 0.01}}}, "over_the_lowest_form_eV": {"r²SCAN": 0.08}}, {"form": "C", "Al": {"neighbours_A": {"O": [1.77, 1.84, 1.94, 2.0, 2.1, 2.24]}, "next_atom_beyond_those_A": 2.99, "Voronoi_volume_A3": 7.9, "from_the_nearest_Hf_site_A": 0.34, "Bader_charge_e": 2.59}, "emptiest_Hf_site_before_it_was_emptied": {"neighbours_A": {"O": [2.04, 2.05, 2.14, 2.14, 2.16, 2.24, 2.25]}, "next_atom_beyond_those_A": 3.31, "Voronoi_volume_A3": 9.2}, "nearest_atom_to_that_site_now_A": 2.14, "Al_to_that_A": 3.99, "levels": {"r²SCAN": {"highest_filled": {"eV": 0.86, "share_near_the_defect": 0.89}, "lowest_empty": {"eV": 4.63, "share_near_the_defect": 0.01}}}, "over_the_lowest_form_eV": {"r²SCAN": 0.23}}, {"form": "D", "Al": {"neighbours_A": {"O": [1.76, 1.87, 1.89, 1.91, 2.25]}, "next_atom_beyond_those_A": 2.72, "Voronoi_volume_A3": 8.5, "from_the_nearest_Hf_site_A": 0.53, "Bader_charge_e": 2.59}, "emptiest_Hf_site_before_it_was_emptied": {"neighbours_A": {"O": [2.04, 2.05, 2.14, 2.14, 2.16, 2.24, 2.25]}, "next_atom_beyond_those_A": 3.31, "Voronoi_volume_A3": 9.2}, "nearest_atom_to_that_site_now_A": 2.11, "Al_to_that_A": 2.99, "levels": {"r²SCAN": {"highest_filled": {"eV": 0.42, "share_near_the_defect": 0.77}, "lowest_empty": {"eV": 4.64, "share_near_the_defect": 0.01}}}, "over_the_lowest_form_eV": {"r²SCAN": 0.57}}, {"form": "E", "Al": {"neighbours_A": {"O": [1.76, 1.91, 1.93, 1.94, 1.97]}, "next_atom_beyond_those_A": 3.01, "Voronoi_volume_A3": 8.8, "from_the_nearest_Hf_site_A": 1.28, "Bader_charge_e": 2.59}, "emptiest_Hf_site_before_it_was_emptied": {"neighbours_A": {"O": [2.04, 2.05, 2.14, 2.14, 2.16, 2.24, 2.25]}, "next_atom_beyond_those_A": 3.31, "Voronoi_volume_A3": 9.2}, "nearest_atom_to_that_site_now_A": 2.16, "Al_to_that_A": 2.51, "levels": {"r²SCAN": {"highest_filled": {"eV": 0.49, "share_near_the_defect": 0.74}, "lowest_empty": {"eV": 4.63, "share_near_the_defect": 0.01}}}, "over_the_lowest_form_eV": {"r²SCAN": 0.57}}, {"form": "F", "Al": {"neighbours_A": {"O": [1.79, 1.89, 1.89, 2.04, 2.13]}, "next_atom_beyond_those_A": 2.54, "Voronoi_volume_A3": 8.6, "from_the_nearest_Hf_site_A": 0.29, "Bader_charge_e": 2.59}, "emptiest_Hf_site_before_it_was_emptied": {"neighbours_A": {"O": [2.04, 2.05, 2.14, 2.14, 2.16, 2.24, 2.25]}, "next_atom_beyond_those_A": 3.31, "Voronoi_volume_A3": 9.2}, "nearest_atom_to_that_site_now_A": 2.12, "Al_to_that_A": 3.38, "levels": {"r²SCAN": {"highest_filled": {"eV": 0.55, "share_near_the_defect": 0.87}, "lowest_empty": {"eV": 4.64, "share_near_the_defect": 0.01}}}, "over_the_lowest_form_eV": {"r²SCAN": 0.88}}], "main_hops": [{"hop": 1, "between_forms": ["E", "D"], "atoms_that_move_A": [["Al", 2.12]], "Al_at_the_top": {"neighbours_A": {"O": [1.67, 1.73, 1.74]}, "next_atom_beyond_those_A": 2.75, "Voronoi_volume_A3": 10.8, "Bader_charge_e": 2.55}, "levels": {"r²SCAN": {"highest_filled": {"eV": 0.27, "share_near_the_defect": 0.37}, "lowest_empty": {"eV": 4.64, "share_near_the_defect": 0.01}}}, "top_over_its_two_ends_eV": {"r²SCAN": [0.8, 0.8]}, "top_over_the_lowest_form_eV": {"r²SCAN": 1.37}}, {"hop": 2, "between_forms": ["F", "C"], "atoms_that_move_A": [["Hf", 2.62]], "Hf_at_the_top": {"neighbours_A": {"O": [1.88, 1.93, 2.02]}, "next_atom_beyond_those_A": 2.37, "Voronoi_volume_A3": 11.6, "Bader_charge_e": 2.67}, "levels": {"r²SCAN": {"highest_filled": {"eV": 0.69, "share_near_the_defect": 0.83}, "lowest_empty": {"eV": 4.64, "share_near_the_defect": 0.02}}, "HSE06": {"highest_filled": {"eV": 0.71, "share_near_the_defect": 0.83}, "lowest_empty": {"eV": 5.74, "share_near_the_defect": 0.02}}}, "top_over_its_two_ends_eV": {"r²SCAN": [1.25, 1.9]}, "top_over_the_lowest_form_eV": {"r²SCAN": 2.13}}], "lowest_route_in_any_direction": {"hops_in_a_repeat": 12, "repeat_A": 5.29, "highest_hop": 2, "migration_barrier_eV": {"r²SCAN": 2.13, "HSE06": 2.24, "DD-PBE0": 2.21, "PBEsol": 2.1}}}], "structures": {"of": "Al in place of Hf, with one Hf vacancy, at the boundary, relaxed in r²SCAN", "cell_A": [[9.3556, -7.3571, 0.0], [5.9847, 7.3571, 0.0], [-0.0218, 0.1695, 32.8333]], "boundary_at_z_A": 16.42, "symbols": "O O O O O O O O O O O O O O O O O O O O O O O O O O O Hf Hf Hf Hf Hf Hf Hf Hf Hf Hf Hf Hf O O O O O O O O O O O O O O O O O O O O O O O O O O O O O O O O O O O O O O O O O O O O O O O O O O O O O O O O O O O O O O O O O O O O O O O O O O O O O O O O O O O O O O O O O O O O O O O O O O O O O O O O O O O O O O O O O O O O O O O O O O O O O O O O O O O O O O O O O O O O O O O O O O O O O O O O O O O O O O O O O O O O O O O O O O O O O O O O O O O O O O O O O O O O O Hf Hf Hf Hf Hf Hf Hf Hf Hf Hf Hf Hf Hf Hf Hf Hf Hf Hf Hf Hf Hf Hf Hf Hf Hf Hf Hf Hf Hf Hf Hf Hf Hf Hf Hf Hf Hf Hf Hf Hf Hf Hf Hf Hf Hf Hf Hf Hf Hf Hf Hf Hf Hf Hf Hf Hf Hf Hf Hf Hf Hf Hf Hf Hf Hf Hf Hf Hf Hf Hf Hf Hf Hf Hf Hf Hf Hf Hf Hf Hf Hf Hf Hf Hf Hf Hf Hf Hf Hf Hf Hf Hf Hf Hf Al", "lowest_form_A": [[0.29, 0.62, 0.23], [1.7, 5.39, 1.12], [0.68, 0.89, 30.3], [4.06, 4.68, 30.62], [3.3, 1.21, 30.68], [1.67, 5.6, 31.04], [1.12, 3.09, 32.28], [4.02, 6.58, 32.41], [3.61, 2.86, 32.51], [5.4, 0.62, 0.23], [6.82, 5.39, 1.12], [5.79, 0.89, 30.3], [9.18, 4.68, 30.62], [8.42, 1.21, 30.68], [6.78, 5.6, 31.04], [6.23, 3.09, 32.28], [9.13, 6.58, 32.41], [8.73, 2.86, 32.51], [10.51, 0.62, 0.23], [11.93, 5.39, 1.12], [10.91, 0.89, 30.3], [14.29, 4.68, 30.62], [13.53, 1.21, 30.68], [11.9, 5.6, 31.04], [11.35, 3.09, 32.28], [14.25, 6.58, 32.41], [13.84, 2.86, 32.51], [5.15, 6.66, 30.52], [4.84, 2.72, 30.76], [2.14, 1.22, 32.44], [2.81, 4.78, 32.51], [10.27, 6.66, 30.52], [9.95, 2.72, 30.76], [7.25, 1.22, 32.44], [7.92, 4.78, 32.51], [15.38, 6.66, 30.52], [15.07, 2.72, 30.76], [12.37, 1.22, 32.44], [13.04, 4.78, 32.51], [3.03, 0.94, 1.43], [4.08, 4.46, 1.45], [1.39, 2.93, 2.31], [0.2, 0.62, 2.69], [3.57, 6.49, 3.2], [3.67, 2.7, 3.36], [0.76, 5.45, 3.47], [0.99, 1.95, 4.89], [3.17, 4.62, 4.98], [3.23, 0.81, 5.14], [1.4, 6.72, 5.95], [5.46, 4.36, 6.02], [2.74, 2.88, 6.91], [3.68, 6.39, 7.02], [5.02, 1.82, 7.2], [0.96, 5.57, 8.48], [2.31, 0.96, 8.65], [3.24, 4.51, 8.82], [0.52, 3.04, 9.68], [4.59, 0.66, 9.72], [2.74, 6.58, 10.56], [2.8, 2.71, 10.68], [5.04, 5.53, 10.85], [5.21, 1.94, 12.19], [2.33, 4.66, 12.3], [2.37, 0.85, 12.47], [5.66, 6.72, 13.38], [4.56, 4.37, 13.39], [1.9, 2.92, 14.25], [2.89, 6.44, 14.31], [4.14, 1.82, 14.48], [5.24, 6.21, 16.05], [2.65, 4.67, 16.06], [1.79, 0.92, 16.11], [5.16, 3.77, 16.06], [4.17, 1.82, 17.61], [2.88, 6.39, 17.83], [1.9, 2.91, 17.91], [5.54, 6.7, 18.71], [4.6, 4.3, 18.86], [2.34, 0.81, 19.64], [2.32, 4.65, 19.86], [5.08, 1.6, 19.94], [5.07, 5.64, 21.3], [2.8, 2.69, 21.45], [2.72, 6.6, 21.63], [0.47, 3.07, 22.38], [4.68, 0.7, 22.61], [3.22, 4.55, 23.33], [2.33, 1.05, 23.51], [0.87, 5.48, 23.68], [5.11, 2.1, 24.95], [3.67, 6.46, 25.12], [2.74, 2.98, 25.32], [1.32, 6.83, 26.0], [5.57, 4.46, 26.35], [3.22, 0.95, 26.99], [3.2, 4.83, 27.18], [0.84, 1.79, 27.35], [0.87, 5.99, 28.67], [3.69, 2.87, 28.77], [3.62, 6.73, 28.98], [1.31, 3.27, 29.55], [8.14, 0.94, 1.43], [9.2, 4.46, 1.45], [6.5, 2.93, 2.31], [5.31, 0.62, 2.69], [8.69, 6.49, 3.2], [8.79, 2.7, 3.36], [5.87, 5.45, 3.47], [6.1, 1.94, 4.9], [8.28, 4.62, 4.98], [8.35, 0.81, 5.15], [6.51, 6.72, 5.96], [10.58, 4.36, 6.02], [7.85, 2.87, 6.9], [8.79, 6.39, 7.01], [10.13, 1.83, 7.2], [6.06, 5.56, 8.48], [7.43, 0.96, 8.67], [8.35, 4.51, 8.8], [5.64, 3.04, 9.68], [9.71, 0.67, 9.72], [7.85, 6.57, 10.54], [7.94, 2.73, 10.7], [10.09, 5.43, 10.78], [10.33, 1.86, 12.25], [7.42, 4.64, 12.32], [7.53, 0.88, 12.49], [10.82, 6.76, 12.99], [9.73, 4.42, 13.4], [7.02, 2.9, 14.2], [7.98, 6.42, 14.32], [9.38, 1.93, 14.65], [10.78, 6.79, 15.45], [7.55, 4.64, 16.06], [6.7, 1.16, 16.11], [10.08, 4.54, 16.21], [9.36, 1.91, 17.52], [7.78, 6.33, 17.86], [7.0, 2.91, 17.98], [10.36, 6.64, 18.19], [9.8, 4.3, 18.97], [7.5, 0.87, 19.65], [7.46, 4.66, 19.89], [10.26, 1.71, 19.91], [10.23, 5.74, 21.25], [7.91, 2.71, 21.46], [7.84, 6.59, 21.64], [5.56, 3.07, 22.3], [9.76, 0.7, 22.55], [8.34, 4.55, 23.32], [7.44, 1.05, 23.51], [5.98, 5.46, 23.69], [10.21, 2.08, 24.94], [8.78, 6.47, 25.12], [7.86, 2.98, 25.31], [6.43, 6.83, 26.0], [10.68, 4.46, 26.34], [8.33, 0.95, 26.98], [8.31, 4.83, 27.17], [5.95, 1.78, 27.35], [5.99, 5.99, 28.67], [8.81, 2.87, 28.76], [8.74, 6.73, 28.98], [6.42, 3.27, 29.55], [13.25, 0.94, 1.43], [14.31, 4.46, 1.45], [11.62, 2.93, 2.31], [10.42, 0.62, 2.69], [13.8, 6.49, 3.2], [13.9, 2.7, 3.36], [10.98, 5.45, 3.46], [11.22, 1.95, 4.9], [13.4, 4.62, 4.98], [13.46, 0.81, 5.14], [11.63, 6.72, 5.95], [15.69, 4.36, 6.03], [12.97, 2.88, 6.9], [13.9, 6.39, 7.02], [15.25, 1.83, 7.2], [11.19, 5.57, 8.47], [12.54, 0.96, 8.66], [13.46, 4.51, 8.81], [10.76, 3.02, 9.68], [14.83, 0.67, 9.69], [12.95, 6.56, 10.57], [13.05, 2.7, 10.7], [15.26, 5.52, 10.84], [15.44, 1.85, 12.19], [12.53, 4.6, 12.31], [12.61, 0.85, 12.5], [15.87, 6.74, 13.38], [14.82, 4.37, 13.37], [12.17, 2.89, 14.26], [13.02, 6.4, 14.21], [14.5, 1.84, 14.55], [16.26, 6.45, 16.07], [12.63, 4.58, 16.1], [12.18, 0.95, 16.08], [15.34, 4.03, 16.06], [14.48, 1.85, 17.59], [12.83, 6.4, 18.02], [12.14, 2.83, 17.93], [15.81, 6.7, 18.7], [14.78, 4.35, 18.76], [12.59, 0.83, 19.65], [12.52, 4.6, 19.85], [15.4, 1.79, 19.96], [15.27, 5.6, 21.29], [13.04, 2.7, 21.46], [12.96, 6.6, 21.6], [10.67, 3.09, 22.3], [14.88, 0.7, 22.57], [13.44, 4.55, 23.32], [12.54, 1.05, 23.51], [11.08, 5.44, 23.67], [15.32, 2.07, 24.96], [13.89, 6.46, 25.12], [12.97, 2.98, 25.31], [11.54, 6.83, 25.98], [15.79, 4.45, 26.33], [13.44, 0.95, 26.99], [13.42, 4.83, 27.17], [11.06, 1.79, 27.35], [11.1, 5.99, 28.67], [13.92, 2.87, 28.76], [13.85, 6.73, 28.98], [11.54, 3.27, 29.55], [4.77, 2.35, 1.48], [5.19, 6.48, 1.67], [2.54, 4.57, 2.98], [2.07, 1.17, 3.36], [4.77, 6.12, 5.09], [4.32, 2.77, 5.44], [1.67, 0.94, 6.68], [2.11, 4.92, 6.97], [3.89, 2.47, 8.83], [4.32, 6.45, 9.11], [1.67, 4.64, 10.35], [1.23, 1.25, 10.66], [3.88, 6.17, 12.49], [3.43, 2.79, 12.76], [0.91, 0.96, 14.07], [1.08, 5.01, 14.52], [3.32, 2.77, 16.04], [1.06, 4.98, 17.57], [0.85, 0.92, 18.06], [3.4, 2.74, 19.35], [3.85, 6.15, 19.66], [1.22, 1.26, 21.48], [1.65, 4.64, 21.79], [4.31, 6.5, 23.04], [3.88, 2.53, 23.33], [2.1, 5.01, 25.17], [1.66, 1.03, 25.49], [4.33, 2.91, 26.73], [4.76, 6.29, 27.05], [2.14, 1.43, 28.84], [2.52, 4.84, 29.15], [9.88, 2.35, 1.48], [10.31, 6.48, 1.67], [7.65, 4.57, 2.98], [7.18, 1.17, 3.37], [9.88, 6.12, 5.09], [9.43, 2.77, 5.44], [6.79, 0.94, 6.69], [7.22, 4.92, 6.97], [8.99, 2.47, 8.84], [9.44, 6.45, 9.09], [6.8, 4.62, 10.35], [6.34, 1.25, 10.72], [9.03, 6.15, 12.44], [8.57, 2.81, 12.81], [5.9, 0.82, 14.11], [6.16, 4.93, 14.46], [8.08, 2.62, 16.07], [8.96, 6.29, 16.14], [6.06, 4.93, 17.6], [5.94, 0.88, 18.01], [8.57, 2.76, 19.36], [8.96, 6.1, 19.63], [6.33, 1.26, 21.45], [6.77, 4.65, 21.8], [9.44, 6.52, 23.03], [8.99, 2.52, 23.32], [7.22, 5.01, 25.18], [6.77, 1.03, 25.48], [9.45, 2.91, 26.73], [9.88, 6.29, 27.04], [7.25, 1.43, 28.84], [7.63, 4.84, 29.15], [15.0, 2.35, 1.48], [15.42, 6.48, 1.67], [12.76, 4.57, 2.98], [12.29, 1.17, 3.37], [15.0, 6.13, 5.09], [14.54, 2.77, 5.44], [11.89, 0.94, 6.68], [12.34, 4.93, 6.96], [14.1, 2.47, 8.83], [14.54, 6.46, 9.13], [11.91, 4.62, 10.36], [11.44, 1.25, 10.7], [14.09, 6.19, 12.53], [13.68, 2.78, 12.78], [11.08, 0.93, 14.13], [11.47, 5.04, 14.41], [13.54, 2.79, 16.05], [11.46, 4.84, 17.75], [11.05, 0.87, 17.98], [13.68, 2.75, 19.36], [14.09, 6.17, 19.61], [11.44, 1.27, 21.44], [11.89, 4.64, 21.79], [14.55, 6.5, 23.02], [14.11, 2.52, 23.33], [12.32, 5.01, 25.17], [11.89, 1.03, 25.49], [14.56, 2.91, 26.73], [14.99, 6.29, 27.04], [12.36, 1.43, 28.84], [12.75, 4.84, 29.15], [3.41, 6.44, 16.06]], "top_of_the_easiest_route_A": [[0.29, 0.62, 0.23], [1.7, 5.39, 1.12], [0.68, 0.89, 30.3], [4.06, 4.68, 30.62], [3.3, 1.21, 30.68], [1.67, 5.6, 31.04], [1.12, 3.09, 32.28], [4.02, 6.58, 32.41], [3.61, 2.86, 32.51], [5.4, 0.62, 0.23], [6.82, 5.39, 1.12], [5.79, 0.89, 30.3], [9.18, 4.68, 30.62], [8.42, 1.21, 30.68], [6.78, 5.6, 31.04], [6.23, 3.09, 32.28], [9.13, 6.58, 32.41], [8.73, 2.86, 32.51], [10.51, 0.62, 0.23], [11.93, 5.39, 1.12], [10.91, 0.89, 30.3], [14.29, 4.68, 30.62], [13.53, 1.21, 30.68], [11.9, 5.6, 31.04], [11.35, 3.09, 32.28], [14.25, 6.58, 32.41], [13.84, 2.86, 32.51], [5.15, 6.66, 30.52], [4.84, 2.72, 30.76], [2.14, 1.22, 32.44], [2.81, 4.78, 32.51], [10.27, 6.66, 30.52], [9.95, 2.72, 30.76], [7.25, 1.22, 32.44], [7.92, 4.78, 32.51], [15.38, 6.66, 30.52], [15.07, 2.72, 30.76], [12.37, 1.22, 32.44], [13.04, 4.78, 32.51], [3.02, 0.94, 1.43], [4.08, 4.46, 1.45], [1.39, 2.93, 2.3], [0.19, 0.63, 2.69], [3.56, 6.5, 3.2], [3.66, 2.71, 3.36], [0.75, 5.46, 3.46], [0.98, 1.96, 4.89], [3.16, 4.64, 4.98], [3.22, 0.82, 5.14], [1.39, 6.73, 5.94], [5.44, 4.38, 6.02], [2.72, 2.9, 6.91], [3.66, 6.41, 7.02], [5.0, 1.85, 7.21], [0.95, 5.6, 8.46], [2.29, 0.99, 8.65], [3.22, 4.54, 8.82], [0.48, 3.06, 9.68], [4.57, 0.68, 9.72], [2.72, 6.59, 10.56], [2.76, 2.76, 10.7], [5.03, 5.59, 10.89], [5.15, 1.92, 12.19], [2.31, 4.72, 12.33], [2.32, 0.88, 12.44], [5.63, 6.72, 13.5], [4.54, 4.39, 13.45], [1.63, 2.94, 14.11], [2.86, 6.4, 14.41], [4.04, 1.78, 14.49], [5.12, 5.85, 16.07], [2.26, 4.57, 16.08], [1.39, 1.0, 16.21], [5.82, 3.5, 16.08], [4.15, 1.7, 17.66], [2.91, 6.54, 17.74], [1.75, 2.62, 18.43], [5.55, 6.61, 18.63], [4.62, 4.28, 18.76], [2.36, 0.65, 19.79], [2.48, 4.63, 19.95], [5.16, 1.58, 19.99], [5.11, 5.64, 21.26], [2.83, 2.62, 21.47], [2.76, 6.59, 21.64], [0.46, 3.04, 22.28], [4.72, 0.65, 22.67], [3.24, 4.52, 23.32], [2.35, 1.02, 23.53], [0.88, 5.4, 23.66], [5.13, 2.09, 24.96], [3.68, 6.45, 25.11], [2.76, 2.96, 25.32], [1.32, 6.82, 25.96], [5.59, 4.44, 26.37], [3.23, 0.94, 26.99], [3.21, 4.83, 27.17], [0.84, 1.76, 27.36], [0.88, 6.0, 28.67], [3.7, 2.86, 28.77], [3.63, 6.73, 28.98], [1.31, 3.27, 29.54], [8.14, 0.94, 1.43], [9.19, 4.46, 1.45], [6.5, 2.94, 2.31], [5.3, 0.63, 2.69], [8.68, 6.5, 3.2], [8.78, 2.71, 3.36], [5.86, 5.46, 3.47], [6.08, 1.96, 4.9], [8.26, 4.64, 4.98], [8.33, 0.82, 5.14], [6.49, 6.74, 5.96], [10.55, 4.37, 6.02], [7.83, 2.89, 6.9], [8.77, 6.41, 7.01], [10.1, 1.83, 7.2], [6.03, 5.56, 8.49], [7.4, 0.99, 8.65], [8.32, 4.53, 8.8], [5.6, 3.07, 9.7], [9.67, 0.69, 9.72], [7.83, 6.59, 10.53], [7.89, 2.77, 10.7], [10.08, 5.48, 10.8], [10.29, 1.94, 12.22], [7.41, 4.72, 12.34], [7.5, 0.88, 12.45], [10.86, 6.74, 13.07], [9.68, 4.48, 13.42], [6.99, 2.86, 14.11], [8.07, 6.6, 14.34], [9.3, 2.04, 14.61], [10.9, 6.88, 15.56], [7.74, 4.82, 16.01], [7.02, 0.9, 16.14], [10.13, 4.69, 16.23], [9.38, 2.08, 17.48], [7.93, 6.3, 17.9], [7.02, 2.81, 18.07], [10.51, 6.58, 18.46], [9.89, 4.19, 19.12], [7.51, 0.72, 19.68], [7.47, 4.6, 19.88], [10.18, 1.43, 19.9], [10.3, 5.71, 21.31], [7.94, 2.65, 21.46], [7.87, 6.5, 21.72], [5.58, 3.02, 22.3], [9.82, 0.67, 22.6], [8.35, 4.5, 23.34], [7.49, 1.04, 23.53], [5.97, 5.38, 23.69], [10.25, 2.1, 24.94], [8.8, 6.43, 25.13], [7.87, 2.96, 25.34], [6.43, 6.82, 25.97], [10.72, 4.44, 26.38], [8.34, 0.94, 26.98], [8.33, 4.82, 27.18], [5.95, 1.75, 27.36], [6.0, 6.0, 28.67], [8.81, 2.86, 28.77], [8.74, 6.73, 28.98], [6.42, 3.27, 29.55], [13.25, 0.94, 1.43], [14.31, 4.46, 1.45], [11.61, 2.93, 2.31], [10.41, 0.63, 2.69], [13.79, 6.5, 3.2], [13.89, 2.71, 3.35], [10.97, 5.46, 3.46], [11.2, 1.96, 4.89], [13.38, 4.63, 4.98], [13.45, 0.82, 5.14], [11.6, 6.74, 5.95], [15.67, 4.38, 6.02], [12.94, 2.88, 6.89], [13.88, 6.41, 7.0], [15.23, 1.86, 7.19], [11.15, 5.58, 8.46], [12.5, 0.98, 8.66], [13.42, 4.52, 8.79], [10.72, 3.03, 9.68], [14.82, 0.69, 9.65], [12.92, 6.58, 10.52], [13.0, 2.71, 10.7], [15.2, 5.5, 10.74], [15.31, 1.77, 12.17], [12.48, 4.66, 12.28], [12.55, 0.85, 12.54], [15.95, 6.76, 12.94], [14.83, 4.39, 13.13], [12.08, 3.0, 14.22], [13.17, 6.35, 14.28], [14.39, 1.9, 14.59], [15.84, 6.79, 15.36], [12.61, 4.62, 16.12], [11.8, 1.14, 16.04], [14.97, 4.42, 15.71], [14.6, 1.98, 17.44], [12.89, 6.32, 17.89], [12.15, 2.82, 17.97], [15.46, 6.79, 18.03], [14.92, 4.25, 18.56], [12.58, 0.82, 19.63], [12.72, 4.63, 19.85], [15.28, 1.56, 20.01], [15.37, 5.66, 21.19], [13.06, 2.68, 21.43], [12.97, 6.54, 21.72], [10.68, 3.05, 22.22], [14.94, 0.65, 22.66], [13.48, 4.51, 23.33], [12.57, 1.05, 23.5], [11.09, 5.34, 23.69], [15.36, 2.1, 24.96], [13.91, 6.44, 25.11], [12.99, 2.96, 25.33], [11.55, 6.81, 25.97], [15.82, 4.44, 26.35], [13.46, 0.94, 26.98], [13.44, 4.83, 27.18], [11.06, 1.75, 27.35], [11.12, 6.0, 28.68], [13.92, 2.86, 28.77], [13.86, 6.73, 28.98], [11.54, 3.27, 29.54], [4.76, 2.35, 1.48], [5.19, 6.49, 1.67], [2.53, 4.58, 2.98], [2.06, 1.18, 3.36], [4.75, 6.14, 5.08], [4.3, 2.78, 5.44], [1.65, 0.96, 6.67], [2.1, 4.94, 6.96], [3.85, 2.49, 8.86], [4.29, 6.48, 9.12], [1.66, 4.66, 10.35], [1.19, 1.28, 10.66], [3.91, 6.21, 12.55], [3.39, 2.78, 12.91], [0.84, 1.02, 14.08], [1.14, 5.02, 14.19], [0.88, 3.45, 16.92], [-1.26, 6.3, 16.14], [0.85, 0.71, 18.23], [3.53, 2.68, 19.33], [3.83, 6.12, 19.6], [1.25, 1.2, 21.51], [1.72, 4.59, 21.78], [4.34, 6.47, 23.02], [3.91, 2.49, 23.33], [2.11, 4.99, 25.16], [1.67, 1.01, 25.49], [4.35, 2.9, 26.73], [4.78, 6.28, 27.04], [2.14, 1.42, 28.84], [2.52, 4.84, 29.15], [9.88, 2.35, 1.48], [10.3, 6.48, 1.67], [7.64, 4.58, 2.98], [7.17, 1.18, 3.36], [9.86, 6.14, 5.08], [9.41, 2.78, 5.44], [6.75, 0.96, 6.68], [7.2, 4.94, 6.97], [8.96, 2.48, 8.83], [9.41, 6.48, 9.08], [6.77, 4.66, 10.35], [6.3, 1.28, 10.72], [8.99, 6.22, 12.43], [8.55, 2.86, 12.78], [5.75, 0.95, 14.14], [6.2, 4.86, 14.48], [7.98, 2.72, 16.07], [8.98, 6.52, 16.13], [6.19, 4.8, 17.61], [5.86, 0.88, 18.06], [8.59, 2.66, 19.37], [8.99, 6.02, 19.76], [6.39, 1.18, 21.5], [6.77, 4.6, 21.81], [9.48, 6.47, 23.08], [9.04, 2.5, 23.32], [7.22, 4.98, 25.18], [6.79, 1.01, 25.49], [9.46, 2.9, 26.74], [9.9, 6.28, 27.05], [7.25, 1.42, 28.84], [7.64, 4.84, 29.15], [14.99, 2.35, 1.48], [15.42, 6.48, 1.66], [12.76, 4.58, 2.98], [12.28, 1.18, 3.37], [14.98, 6.14, 5.08], [14.53, 2.79, 5.43], [11.87, 0.95, 6.68], [12.31, 4.93, 6.95], [14.08, 2.48, 8.82], [14.52, 6.48, 9.07], [11.86, 4.63, 10.32], [11.4, 1.24, 10.71], [14.06, 6.21, 12.36], [13.62, 2.8, 12.76], [10.87, 0.88, 14.1], [11.38, 5.08, 14.38], [13.15, 2.63, 16.0], [11.38, 4.81, 17.82], [10.99, 0.83, 17.98], [13.74, 2.74, 19.34], [14.29, 6.09, 19.48], [11.48, 1.23, 21.43], [11.97, 4.62, 21.79], [14.59, 6.48, 23.02], [14.14, 2.49, 23.33], [12.35, 4.99, 25.18], [11.91, 1.01, 25.48], [14.58, 2.9, 26.74], [15.01, 6.28, 27.04], [12.36, 1.42, 28.84], [12.75, 4.84, 29.15], [3.35, 5.98, 16.11]]}, "notes_on_the_results": {"doubts": ["For Al in place of Hf, with one Hf vacancy, at the boundary: the two grains differ in potential, which draws its charge to one side, and which a real boundary's space charge would partly screen.", "The migration barrier in the easiest direction may be too high, as a route that might be lower wasn't finished.", "The migration barrier along [100] may be too high, as a route that might be lower wasn't finished.", "The migration barrier along the normal to [100] may be too high, as a route that might be lower wasn't finished."]}, "run_times": ["search for forms and paths on the learned potential PET-MAD, 2 runs (239 to 323 atoms): 2 to 20,590 s each on 16 vCPUs (AMD EPYC 9755, Intel Xeon).", "r²SCAN relaxations of forms, paths and saddles in the DFT code, 90 runs (239 to 323 atoms): 9 to 521 s each on one H100.", "search for forms and paths on the learned potential PET-MAD, 25 runs (239 to 323 atoms): 2 to 17,161 s each on 8 vCPUs (AMD EPYC, AMD EPYC 9755, Intel Xeon).", "r²SCAN single point, with a search for lower electronic states, in the DFT code, 7 runs (323 atoms): 1,160 to 1,815 s each on 32 vCPUs (AMD EPYC, AMD EPYC 9755, Intel Xeon 6975P-C).", "HSE06 stresses of the perfect crystal, for its lattice, in the DFT code (12 atoms): 42 s on 16 vCPUs (AMD EPYC).", "HSE06 single point, with a search for lower electronic states, in the DFT code, 4 runs (239 to 323 atoms): 86 to 156 s each on one H100.", "r²SCAN electronic permittivity of the perfect crystal (12 atoms): 29 s on 16 vCPUs (AMD EPYC).", "DD-PBE0 stresses of the perfect crystal, for its lattice, in the DFT code (12 atoms): 34 s on 16 vCPUs (AMD EPYC).", "DD-PBE0 single point, with a search for lower electronic states, in the DFT code, 4 runs (239 to 323 atoms): 98 to 185 s each on one H100.", "PBEsol stresses of the perfect crystal, for its lattice, in the DFT code (12 atoms): 10 s on 16 vCPUs (AMD EPYC).", "PBEsol single point, with a search for lower electronic states, in the DFT code, 4 runs (239 to 323 atoms): 16 to 26 s each on one H100.", "r²SCAN single point, with a search for lower electronic states, in the DFT code (324 atoms): 44 s on one H200.", "HSE06 single point, with a search for lower electronic states, in the DFT code, 2 runs (240 to 324 atoms): 86 to 144 s each on one H200.", "DD-PBE0 single point, with a search for lower electronic states, in the DFT code, 2 runs (240 to 324 atoms): 99 to 169 s each on one H200.", "PBEsol single point, with a search for lower electronic states, in the DFT code, 2 runs (240 to 324 atoms): 21 to 27 s each on one H200.", "r²SCAN band edges of the perfect crystal (12 atoms): 5 s on 16 vCPUs (AMD EPYC).", "HSE06 band edges of the perfect crystal (12 atoms): 14 s on 16 vCPUs (AMD EPYC).", "DD-PBE0 band edges of the perfect crystal (12 atoms): 16 s on 16 vCPUs (AMD EPYC).", "PBEsol band edges of the perfect crystal (12 atoms): 4 s on 16 vCPUs (AMD EPYC).", "r²SCAN relaxations of forms, paths and saddles in the DFT code, 42 runs (239 atoms): 134 to 3,706 s each on 16 vCPUs (AMD EPYC 9755, Intel Xeon 6975P-C, Intel Xeon Platinum 8488C).", "r²SCAN single point, with a search for lower electronic states, in the DFT code, 9 runs (239 to 240 atoms): 27 to 49 s each on one H100."]}